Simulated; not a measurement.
{"formula": "Sr2MnGe2O7", "space_group": "P-42_1m", "property": "thermal expansion", "method": {"name": "the quasi-harmonic approximation to first order (Grüneisen's relation), by finite displacements in r²SCAN+U", "program": "The DFT code for the forces and stresses, with our own scripts for the phonons and their sums", "known_error": "In our test of r²SCAN on 31 insulators without moments, mostly simple and all bonded in three dimensions, the mean coefficient near 300 K was typically 9% from the measured one, and nine in ten were within 20%, while the seven whose axes were compared, all uniaxial, were typically 1 × 10⁻⁶/K off along an axis and 4 at worst, which a crystal that expands more may exceed."}, "notes": ["The phonons are frozen waves at 2 special wavevectors, in supercells of up to 48 atoms, with the crystal pulled and pushed by up to 0.8%.", "The modes and the stiffness are kept as at 0 K, so above 300 K a real crystal's coefficient usually rises further than these do.", "The full quasi-harmonic approximation, which lets the crystal soften as it swells, tends to overshoot in insulators. Here the full approximation takes each frequency as a straight line in the strain. In our test on seven cubic crystals, a fifth to a third of its rise over the first-order value came from that simplification.", "The listed modes are at the volume of 0 K, and their Grüneisen parameters are for pressure from all sides. A single mode's is less sure than a group's, above all at a low frequency.", "Left out are defects, melting and other changes of phase, and any anharmonicity beyond the modes' shift with strain.", "The spins are held in their order of 0 K at every temperature, so the change of volume as that order is lost, as in Invar, is left out too, as is their heat capacity.", "Heat's excitation of an ion's low-lying d or f levels isn't calculated, so where such levels are unequally filled the axes can be far off.", "A mean coefficient is over the directions, and at one temperature unless a range is named. The bulk moduli are Reuss's bound. Those at 0 and 300 K are the static lattice's at those temperatures' volumes, so they have only the softening that comes from swelling. The modes are grouped by frequency, and their Grüneisen parameters are weighted by heat capacity. Those, the thermal pressures and any compliances are at the volume of 0 K with zero-point motion, and the mean coefficient is the thermal pressure over three times the modulus there.", "The remaining notes are on the crystal's structure and ground state.", "In our tests on oxides of divalent Mn or Ni, the gap in r²SCAN with a U was mostly too narrow, by up to 1.8 eV.", "r²SCAN+U can choose the wrong magnetic order, or give one to a crystal that really has none."], "caution": "Some of these results are doubtful; see the notes after them.", "values": {"mean_linear_expansion_at_300_K_1e-6_per_K": 12.6, "expansion_by_axis_at_300_K_1e-6_per_K": {"a": 10.4, "b": 10.4, "c": 16.9}, "thermal_pressure_by_axis_at_300_K_MPa_per_K": {"a": 2.8, "b": 2.8, "c": 3.2}, "compliances_at_0_K_per_TPa": {"S11 + S12": 6.56, "S13": -2.56, "S33": 9.86}, "mean_linear_expansion_by_temperature_1e-6_per_K": {"100 K": 8.7, "200 K": 11.4, "300 K": 12.6, "400 K": 13.2, "500 K": 13.6, "700 K": 14.0, "1000 K": 14.2, "1300 K": null}, "mean_linear_expansion_from_300_to_1000_K_1e-6_per_K": 13.8, "fully_quasi_harmonic_expansion_at_300_K_1e-6_per_K": 14.1, "mean_gruneisen_parameter_at_300_K": 1.41, "mean_frequency_by_third_of_the_modes_cm-1": {"lowest": 101, "middle": 262, "highest": 642}, "gruneisen_parameter_by_third_of_the_modes": {"lowest": 2.1, "middle": 0.9, "highest": 0.9}, "part_of_mean_expansion_by_third_of_the_modes_1e-6_per_K": {"lowest": 8.0, "middle": 2.9, "highest": 1.6}, "thermal_pressure_at_300_K_MPa_per_K": 3.0, "zero_point_swelling_percent_of_volume": 0.68, "volume_at_300_K_Å3_per_atom": 15.48, "density_at_300_K_g_per_cm3": 4.36, "static_bulk_modulus_GPa": 80, "bulk_modulus_at_0_K_GPa": 78, "bulk_modulus_at_300_K_GPa": 76, "heat_capacity_at_constant_pressure_at_300_K_J_per_K_mol_atoms": 19.8, "specific_heat_at_300_K_J_per_g_K": 0.487, "calculated_wavevectors": [{"at": "X", "percent_of_zone": 50.0, "modes_as_cm-1_and_gruneisen_parameter": [[30, 13.0], [30, 13.0], [54, 0.2], [54, 0.2], [61, 4.2], [61, 4.2], [85, 1.0], [85, 1.0], [88, 3.6], [88, 3.6], [96, 1.3], [96, 1.3], [112, 1.4], [112, 1.4], [122, 1.4], [122, 1.4], [128, 0.9], [128, 0.9], [132, 1.3], [132, 1.3], [143, 0.9], [143, 0.9], [172, 1.31], [172, 1.31], [181, 0.59], [181, 0.59], [193, 1.39], [193, 1.39], [193, 1.61], [193, 1.61], [208, 1.16], [208, 1.16], [213, 1.0], [213, 1.0], [238, 1.2], [238, 1.2], [254, 0.63], [254, 0.63], [268, 0.74], [268, 0.74], [310, 0.17], [310, 0.17], [329, 0.32], [329, 0.32], [390, 0.7], [390, 0.7], [399, 0.69], [399, 0.69], [420, 1.55], [420, 1.55], [442, 1.26], [442, 1.26], [471, 0.97], [471, 0.97], [480, 1.06], [480, 1.06], [507, 0.73], [507, 0.73], [708, 0.52], [708, 0.52], [713, 0.49], [713, 0.49], [762, 0.47], [762, 0.47], [765, 0.45], [765, 0.45], [777, 0.52], [777, 0.52], [784, 0.51], [784, 0.51], [856, 0.86], [856, 0.86]]}, {"at": "R", "percent_of_zone": 50.0, "modes_as_cm-1_and_gruneisen_parameter": [[50, 2.9], [50, 2.9], [67, 2.0], [67, 2.0], [79, 3.2], [79, 3.2], [79, 1.4], [79, 1.4], [82, 2.4], [82, 2.4], [93, 1.3], [93, 1.3], [97, 0.3], [97, 0.3], [107, 1.8], [107, 1.8], [113, 1.6], [113, 1.6], [134, 0.6], [134, 0.6], [141, 1.5], [141, 1.5], [160, 1.7], [160, 1.7], [174, 0.56], [174, 0.56], [184, 1.65], [184, 1.65], [193, 0.96], [193, 0.96], [196, 1.85], [196, 1.85], [214, 0.92], [214, 0.92], [245, 1.29], [245, 1.29], [258, 0.93], [258, 0.93], [288, 0.77], [288, 0.77], [306, 0.33], [306, 0.33], [322, 0.23], [322, 0.23], [357, 0.48], [357, 0.48], [385, 0.39], [385, 0.39], [423, 1.59], [423, 1.59], [439, 1.35], [439, 1.35], [469, 1.02], [469, 1.02], [487, 0.98], [487, 0.98], [527, 0.75], [527, 0.75], [708, 0.54], [708, 0.54], [718, 0.48], [718, 0.48], [742, 0.47], [742, 0.47], [767, 0.43], [767, 0.43], [784, 0.53], [784, 0.53], [804, 0.51], [804, 0.51], [845, 0.86], [845, 0.86]]}]}, "structure": {"cell": {"a": 8.294, "c": 5.32}, "sites": [["Sr", "4e", 0.1661, 0.6661, 0.4939], ["Mn", "2a", 0, 0, 0], ["Ge", "4e", 0.359, 0.859, 0.0565], ["O", "2c", 0, 0.5, 0.8127], ["O", "4e", 0.3614, 0.8614, 0.7327], ["O", "8f", 0.0806, 0.1843, 0.7835]], "relaxed_in": "r²SCAN+U (U = 1.7 eV on Mn)", "starting_structure": "a calculated one from the Materials Project"}, "ground_state": {"method": "r²SCAN+U", "program": "dft", "energy_above_hull_meV_per_atom": 0, "magnetic_order": "antiferromagnetic"}, "notes_on_the_results": {"notes": ["As a check, another set that samples the zone more coarsely (2 special wavevectors, in supercells of up to 48 atoms) gives a mean coefficient of 11.6 × 10⁻⁶/K and a mean Grüneisen parameter of 1.29, both at 300 K. Along an axis the two sets' coefficients differ by up to 2.0 × 10⁻⁶/K. Both sets were chosen from the lattice alone, since none of the learned potentials could guide the choice.", "By 1300 K its length along an axis has changed by over 1.7%, beyond which this first-order theory isn't trusted. At face value, and if the crystal stays solid, its mean coefficient is 14.3 × 10⁻⁶/K at 1300 K, which isn't counted as a result.", "In the coarser set of wavevectors, the Grüneisen parameters of the groups of modes differ by up to 0.30, and their mean frequencies by up to 1%.", "No mode at these wavevectors has a negative Grüneisen parameter.", "In DFT the crystal has no imaginary mode at the wavevectors that were calculated for these numbers, at the volume that it has at rest. But in the learned potential PET-OMat, which relaxes the structure in place of DFT, the crystal has an imaginary mode of 25i cm⁻¹ at rest or under a slight strain. None of the distortions that DFT tried, which a separate search in learned potentials chose and which were frozen in with nothing relaxed, lowers its energy by as much as 0.3 meV per atom. If it has a very soft mode after all, so few wavevectors miss what that adds.", "A separate calculation of its harmonic spectrum, by frozen waves, found no imaginary mode at its own wavevectors."]}, "run_times": {"this_property": ["The learned potential PET-OMat, relaxation, and quasi-harmonic phonons in supercells (24-atom unit cell): 3.6 min on 4 vCPUs (Intel Xeon).", "The learned potential PET-OMat, search for soft phonons and shears in small supercells, with nothing relaxed (24-atom unit cell, 6 irreducible q-points): 37 s on 4 vCPUs (Intel Xeon).", "The learned potential PET-MAD, search for soft phonons and shears in small supercells, with nothing relaxed (24-atom unit cell, 6 irreducible q-points): 44 s on 4 vCPUs (Intel Xeon).", "r²SCAN+U single point, 270 runs (spin-polarised): from 15 s (24 atoms, 72 k-points) to 2.0 min (48 atoms, 36 k-points) on 16 vCPUs, summing to 4.8 h.", "Together these used 77 vCPU-hours."]}}